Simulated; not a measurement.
{"formula": "In2Ga2Sn", "space_group": "C2/m", "property": "optical response and colour of a metal", "method": {"name": "r²SCAN", "program": "dft", "known_error": "In our tests on 21 metals, its reflectance near 633 nm missed the measured one by 4 percentage points in the median, but by 19 to 28 in copper, TiN and AuAl₂, and in an earlier test by 38 in VN."}, "notes": ["The spectrum is that of independent particles, without local fields or spin–orbit coupling. The free electrons' damping isn't calculated, but taken as 0.1 eV. The transitions between bands are smeared by 0.1 eV, and their lifetimes, which would smooth peaks and dips, are left out.", "A reflectance is a flat surface's at normal incidence, and the colour is that of its mirror reflection in daylight. They and ε are means over polarisations. The film is free-standing and has that mean ε, and the sunlight is AM1.5G. The sphere is far smaller than the wavelength, and a value for a range is a mean over photon energy.", "The lowest plasmon is taken as the first energy at which ε₁ rises through zero with an ε₂ under 2, or under 5 if that zero is sharp. The strongest peak of energy loss can lie far higher. Over 8 eV ε₁ often grazes zero, so the plasmon can be many eV wide, and another zero could have counted. Its energy hasn't been tested against measurement.", "The remaining notes are on the crystal's structure and ground state.", "r²SCAN puts grey tin, the reference for Sn, about 0.1 eV per atom too far below white tin, the metal (against the real difference in Mehl et al., arXiv:2010.07168). So a metal's formation energy can be about 0.1 eV too high for each Sn atom, as our fit to measured intermetallics also finds, with a wide scatter. That changes its energy above the hull only where elemental Sn is a competing phase."], "caution": "The crystal's structure or ground state is in some doubt; see the notes after the results.", "values": {"unscreened_plasma_energy_of_free_electrons_eV": 5.22, "least_unscreened_plasma_energy_over_polarisations_eV": 4.48, "polarisation_of_plasmon_and_onset": "in the direction in which the crystal conducts best", "lowest_plasmon_eV": 12.43, "interband_onset_eV": null, "reflectance_percent": {"450 nm": 82, "550 nm": 81, "633 nm": 81, "650 nm": 80}, "permittivity_at_633_nm": {"ε1": -34, "ε2": 35}, "interband_ε2": {"0.5 eV": 170, "0.75 eV": 120, "1 eV": 93, "1.25 eV": 71, "1.5 eV": 56, "2 eV": 33, "3 eV": 10, "5 eV": 2.2}, "plasmonic_quality_−ε1/ε2_at_633_nm": 0.97, "colour_CIELAB": {"L*": 92, "a*": 0, "b*": -1, "C*": 1}, "sunlight_absorbed_by_an_opaque_piece_percent": 19, "daylight_through_a_10_nm_film_percent": 10, "width_of_hyperbolic_range_eV": 0.0, "absorption_of_a_small_sphere_in_water_um2_per_um3": {"400 to 700 nm": 5.6, "700 to 1350 nm": 1.7}, "mean_interband_ε2_from_800_to_2500_nm": 96}, "structure": {"cell": {"a": 12.08, "b": 4.721, "c": 9.739, "beta": 119.54}, "sites": [["In", "4i", 0.0988, 0, 0.4013], ["In", "4i", 0.3634, 0, 0.8073], ["Ga", "4i", 0.0653, 0, 0.9258], ["Ga", "4i", 0.3231, 0, 0.0853], ["Sn", "4i", 0.3561, 0, 0.3878]], "relaxed_in": "r²SCAN", "starting_structure": "a calculated one from the Alexandria database"}, "ground_state": {"method": "r²SCAN", "program": "dft", "energy_above_hull_meV_per_atom": 74, "magnetic_order": "none"}, "notes_on_the_results": {"notes": ["The free electrons' plasma energy is 5.22 eV (6.0 along b, 5.1 perpendicular to the bc plane and 4.5 along c). The plasmon is given for light polarised in the direction in which the crystal conducts best. With the transitions between bands, the lowest plasmon lies at 12.43 eV, where that polarisation's ε₁ rises through zero and ε₂, with the free electrons' part, is 0.14.", "For light polarised in the direction in which the crystal conducts best, the ε₂ of the transitions between bands is already over 1 at 0.3 eV, the lowest energy that is looked at, so no onset is given. A clear window, in which it stays under 1 just above the plasmon, is looked for only where the plasmon lies under 5 eV.", "At 633 nm, depending on the polarisation, the reflectance runs from 77 to 83%, a contrast of 6 points.", "The absorption of a small sphere of it in water has no strong, clear peak between 0.5 and 5 eV, but rises to 69 μm² per μm³ by 5 eV. The sphere's plasmon needs ε₁ near −3.5 and a small ε₂.", "The remaining notes are on the crystal's structure and ground state.", "The crystal's relaxation moved far from the starting structure."]}, "run_times": {"this_property": ["r²SCAN single point with independent-particle optics (10 atoms, 288 k-points, 136 bands, k·p interpolation between the k-points): 59 s on 16 vCPUs (AMD EPYC)."]}}